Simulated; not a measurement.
{"formula": "Y5AuTe4", "space_group": "I4/m", "property": "relaxed structure and formation energy", "method": {"name": "r²SCAN+rVV10", "program": "dft", "known_error": "On compounds with a large volume per atom in our tests, it missed measured formation enthalpies by 0.06 eV per atom and volumes by 1.7% on average. Its competing phases and elements may have used any of our builds. Put on one zero, their energies agreed within 0.13 meV per atom in nine of ten, but about one magnetic run in fifty ended in another state."}, "notes": ["A learned potential took the relaxation's first steps, and DFT finished it. No distortion of lower symmetry was looked for, except any that an order of spins or orbitals brings, so the crystal may be unstable against one.", "The values with spin–orbit coupling rest on a further run, with no atom moved. All the others leave it out.", "The hull is built from a list of measured and predicted phases of these elements, in the same method. Most of those were relaxed by a learned potential and then loosely by DFT, which in a few left the potential's cell as it was.", "In our tests the cohesive energies of 22 transition metals missed by 0.4 eV per atom on average, and a compound carries its elements' errors in proportion.", "The states at the Fermi level are averaged over about 0.1 eV.", "A label such as Y1 counts that element's sites, in the structure's order.", "The formation energy is relative to hcp Y (ferromagnetic in r²SCAN+rVV10, unlike the real metal; the moments lower that metal by about 40 meV per Y atom), fcc Au and trigonal Te.", "Our list of phases has no other structure of this formula, so none was compared."], "values": {"formation_energy_eV_per_atom": -1.459, "energy_above_hull_meV_per_atom": 21, "cohesive_energy_eV_per_atom": 5.01, "band_gap_eV": 0.0, "states_at_fermi_level_per_eV_per_atom": 0.28, "unenhanced_sommerfeld_coefficient_mJ_per_K2_per_mol_of_atoms": 0.67, "density_g_per_cm3": 6.7, "volume_Å3_per_atom": 28.56, "magnetic_order": "none", "formation_energy_with_spin_orbit_eV_per_atom": -1.464, "band_gap_with_spin_orbit_eV": 0.0, "states_at_fermi_level_with_spin_orbit_per_eV_per_atom": 0.32, "dimensions_of_bonding": 3, "is_polar": false, "nearest_neighbours_Å": {"Y–Au": 2.83, "Y–Te": 3.07}, "neighbours": {"Y1": "2 Au at 3.06 Å and 4 Te at 3.09 Å", "Y2": "1 Au at 2.83 Å and 5 Te at 3.07 to 3.17 Å", "Au": "6 Y (4 at 2.83 and 2 at 3.06 Å) [octahedron]", "Te": "6 Y at 3.07 to 3.17 Å"}, "lowest_mixture_of_other_formulas": [{"formula": "Y6AuTe5", "space_group": "C2/m", "share_of_atoms": 0.96, "formation_energy_eV_per_atom": -1.502, "structure_is_from": "Alexandria"}, {"formula": "YAu", "space_group": "Cmcm", "share_of_atoms": 0.04, "formation_energy_eV_per_atom": -0.939, "structure_is_from": "the Materials Project"}], "energy_above_that_mixture_meV_per_atom": 21}, "structure": {"cell": {"a": 9.663, "c": 6.117}, "sites": [["Y", "2a", 0, 0, 0], ["Y", "8h", 0.2232, 0.4035, 0], ["Au", "2b", 0, 0, 0.5], ["Te", "8h", 0.0903, 0.6934, 0]], "relaxed_in": "r²SCAN+rVV10", "before_relaxation": {"source": "a calculated one from the Alexandria database", "space_group": "I4/m", "cell": {"a": 9.704, "c": 6.157}, "sites": [["Y", "2a", 0, 0, 0], ["Y", "8h", 0.2201, 0.4016, 0], ["Au", "2b", 0, 0, 0.5], ["Te", "8h", 0.0908, 0.6935, 0]]}}, "notes_on_the_results": {"notes": ["Through its 4 Te, Y1 shares edges with 4 Y, and corners with 12 Y (Y–Te–Y 85 to 172°). Through its 5 Te, Y2 shares edges with 8 Y, and corners with 9 Y (Y–Te–Y 80 to 178°). That count leaves out Au.", "The relaxed crystal is itself among the listed phases, one from Alexandria.", "No lower state came from starting with parallel spins.", "It has no gap, as the valence and conduction bands overlap, by at least 0.50 eV.", "With spin–orbit coupling it has no gap, as the valence and conduction bands overlap by at least 0.54 eV. Without it there is none, as they overlap by at least 0.50 eV. The two overlaps come from different k-points, so a change in them needn't all be the coupling's."]}, "run_times": {"relaxation_and_ground_state": ["The learned potential PET-MAD, first guess at the structure, which DFT may not use (10 atoms): 15 s on 4 vCPUs (Intel Xeon).", "r²SCAN+rVV10 single point, 5 runs (10 atoms): from 5 s (108 k-points, light settings) to 16 s (320 k-points) on 4 vCPUs, summing to 51 s.", "r²SCAN+rVV10 relaxation (10 atoms, 160 k-points, 5 steps): 22 s on 4 vCPUs (Intel Xeon 6975P-C).", "r²SCAN+rVV10 single point with band energies, 3 runs (10 atoms, 160 k-points): from 12 s (bands at 23 k-points) to 37 s (bands at 391 k-points) on 4 vCPUs (Intel Xeon 6975P-C), summing to 69 s.", "r²SCAN+rVV10 single point with density of states (10 atoms, 81 k-points, 648-point k-mesh for the density of states): 14 s on 4 vCPUs (Intel Xeon 6975P-C).", "r²SCAN+rVV10+SOC single point with density of states (10 atoms, 81 k-points, 648-point k-mesh for the density of states): 3 s on one H100 GPU.", "r²SCAN+rVV10+SOC single point with band energies (10 atoms, 81 k-points, bands at 11 k-points): 3 s on one H100 GPU.", "Together these used 11 vCPU-minutes and 7 s of an H100."]}}